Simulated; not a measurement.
{"formula": "Li4PaS4", "space_group": "C2/m", "property": "effective masses", "method": {"name": "r²SCAN without spin–orbit coupling or phonons, as the bare bands' conductivity masses, averaged over each edge's carriers at 300 K", "program": "The DFT code and BoltzTraP2 26.3.1"}, "notes": ["A carrier's mass is the harmonic mean over directions.", "The distance to the next band is the least at one k-point, among the states within 0.1 eV of the edge.", "The masses are averaged over magnetic domains.", "The moments are held in their order, which a real crystal may have lost at 300 K. Another order, even of nearly the same energy, can halve or double a heavy mass.", "Values are capped at 50 mₑ. A heavier mass is only rough, and the interpolation's noise can make it far too light.", "In reality an actinide's 5f bands are much changed by spin–orbit coupling and by correlation, which are left out, so the figures for any edge that is made of them are only a rough guide.", "The remaining notes are on the crystal's structure and ground state.", "Few compounds of Pa have been made, so a missing competing phase is likelier than usual.", "A partly filled 5f shell has several states in r²SCAN, and a calculation can end in one that is up to 0.1 eV per atom above the lowest, with another gap and another ranking of the magnetic orders. An order of the 5f electrons can distort a crystal far more here than it really does: in our tests it strained a cubic one by 3.5%.", "r²SCAN puts the filled 5f levels of protactinium too high and the empty ones too low, so the real gap may be much wider than r²SCAN's.", "With spin–orbit coupling a gap in r²SCAN is usually too narrow, so it needn't be nearer the real one than the gap without.", "r²SCAN can choose the wrong magnetic order, or give one to a crystal that really has none."], "caution": "Some of these results are doubtful; see the notes after them.", "structure": {"cell": {"a": 18.575, "b": 4.065, "c": 6.56, "beta": 124.8}, "sites": [["Li", "4i", 0.0941, 0.5, 0.5471], ["Li", "4i", 0.3099, 0, 0.6957], ["Pa", "2a", 0, 0, 0], ["S", "4i", 0.1518, 0, 0.46], ["S", "4i", 0.437, 0, 0.1393]], "relaxed_in": "r²SCAN", "starting_structure": "a calculated one from the Alexandria database"}, "values": {"electron_mass_mₑ": 9.3, "electron_masses_by_direction_mₑ": {"along b": 3.2, "at 27° from the normal to the ab plane": "over 50", "at 13° from [10−1]": "over 50"}, "electron_density_of_states_mass_mₑ": 13, "effective_density_of_conduction_states_at_300_K_per_cm3": 1.2e+21, "distance_to_the_next_conduction_band_of_its_spin_eV": 0.19, "hole_mass_mₑ": "over 50", "hole_masses_by_direction_mₑ": {"along b": "over 50", "at 3° from c": "over 50", "at 3° from the normal to the bc plane": "over 50"}, "hole_density_of_states_mass_mₑ": 25, "effective_density_of_valence_states_at_300_K_per_cm3": 3.1e+21, "distance_to_the_next_valence_band_of_its_spin_eV": 2.19}, "ground_state": {"method": "r²SCAN", "program": "dft", "energy_above_hull_meV_per_atom": 2, "magnetic_order": "antiferromagnetic"}, "notes_on_the_results": {"notes": ["Electrons: 3.18 mₑ along b, 250 at 27° from the normal to the ab plane and 340 at 13° from [10−1], with a harmonic mean of 9.32. Their density-of-states mass, with all bands and valleys, is 13.4 mₑ. At the edge's own wavevector, the next band of its spin lies 0.31 eV higher. Among the states within 0.1 eV of the edge, that vertical distance falls to about 0.19 eV.", "Holes: 56 mₑ along b, 210 at 3° from c and 870 at 3° from the normal to the bc plane, with a harmonic mean of 130. Their density-of-states mass, with all bands and valleys, is 24.7 mₑ. At the edge's own wavevector, the next band of its spin lies 2.57 eV lower. Among the states within 0.1 eV of the edge, that vertical distance falls to about 2.19 eV.", "HSE06 puts a band edge in another valley, so the masses may differ from these.", "The gap of these bands, 0.83 eV, is well under HSE06's, 2.46, so their edges may be other states than the real ones, or have other shapes.", "The magnetic cell is twice as large as the crystal's primitive cell. That folds the bands, so the next band can be the same one, brought from another wavevector.", "The remaining notes are on the crystal's structure and ground state.", "The crystal's relaxation moved far from the starting structure.", "The ground state's moments on protactinium are the spins alone, without the orbital moments that spin–orbit coupling brings. The real moments on protactinium, and their order, may be quite different, or they may vanish."], "on_the_method": {"known_error": "We have no test on magnets or on bands as narrow as its electrons' and holes', whose masses depend strongly on the functional, and whose real carriers often hop as small polarons."}}, "run_times": {"this_property": ["r²SCAN single point with band energies, 5 runs (18 atoms, 120 k-points, spin-polarised): from 11 s (bands at 1 k-point) to 67 s (bands at 320 k-points) on 16 vCPUs (AMD EPYC), summing to 3.0 min.", "BoltzTraP2, band interpolation and Boltzmann transport (18 atoms, 10 bands, 333 irreducible k-points): 5 s on 4 vCPUs (Intel Xeon).", "Together these used 49 vCPU-minutes."]}}